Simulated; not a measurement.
{"formula": "La3AgIn2", "space_group": "P4/mmm", "property": "plasma frequency and Fermi velocity", "method": {"name": "r²SCAN", "program": "The DFT code and BoltzTraP2 26.3.1", "known_error": "In our tests on 28 metals, its plasma frequencies missed the measured ones by 13% in the median and were mostly too high, most of all in the magnets Fe and FeSn, at 1.7 and 2.6 times the measured."}, "notes": ["BoltzTraP2 interpolated the bands from 128 irreducible k-points. The sums over the Fermi surface are at 300 K, without spin–orbit coupling. The plasma frequency is Drude's, unscreened. All electrons are taken to have one mean free path λ, which isn't calculated. Correlations that make electrons heavier are left out.", "These are the figures of the magnetic order that is given, and can change much with that order."], "caution": "The crystal's structure or ground state is in some doubt; see the notes after the results.", "structure": {"cell": {"a": 3.76, "c": 12.664}, "sites": [["La", "1a", 0, 0, 0], ["La", "2g", 0, 0, 0.3435], ["Ag", "1d", 0.5, 0.5, 0.5], ["In", "2h", 0.5, 0.5, 0.1747]], "relaxed_in": "r²SCAN", "starting_structure": "a calculated one from the Alexandria database"}, "values": {"plasma_frequency_eV": 3.4, "rms_fermi_velocity_1e5_m_per_s": 4.35, "resistivity_times_mean_free_path_1e-16_ohm_m2": 21.9, "lowest_plasma_frequency_eV": 3.35, "highest_plasma_frequency_eV": 3.49, "resistivity_times_mean_free_path_along_best_axis_1e-16_ohm_m2": 21.8, "resistivity_times_mean_free_path_along_worst_axis_1e-16_ohm_m2": 22.0, "spin_polarisation_of_current_percent": -13}, "ground_state": {"method": "r²SCAN", "program": "dft", "energy_above_hull_meV_per_atom": 19, "magnetic_order": "ferromagnetic", "kind_of_order_is_decided_in_this_method": false}, "notes_on_the_results": {"notes": ["The plasma frequency is 3.35 eV in the ab plane and 3.49 along c, with a root mean square of 3.40.", "The resistivity times λ is 21.8 × 10⁻¹⁶ Ω m² in the ab plane and 22.0 along c, with a harmonic mean of 21.9.", "The mean plasma frequency is 2.24 eV for the majority spin and 2.55 eV for the minority spin, which add in squares. In these sums the two spins have 0.31 and 0.38 states per eV and atom, with root-mean-square velocities of 4.26 and 4.43 × 10⁵ m/s. With one relaxation time, the current's spin polarisation is 13%, in favour of the minority spin.", "The remaining notes are on the crystal's structure and ground state.", "The magnetic order is undecided, since a rougher run with opposed spins, which are slight within the atomic spheres, ended near or below parallel spins and wasn't followed up. DFT often gives a metal weak moments that the real one lacks, so this one's may not be real."]}, "run_times": {"this_property": ["r²SCAN single point with band energies, 3 runs (6 atoms, 484 k-points, spin-polarised): from 14 s (bands at 56 k-points) to 30 s (bands at 320 k-points) on 16 vCPUs (AMD EPYC), summing to 61 s.", "BoltzTraP2, band interpolation and Boltzmann transport, 2 runs (6 atoms, 14 bands): 7 s (128 irreducible k-points) and 8 s (56 irreducible k-points) on 4 vCPUs (Intel Xeon).", "Together these used 17 vCPU-minutes."]}}